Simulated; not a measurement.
{"formula": "FeCoB", "space_group": "Pmma", "property": "plasma frequency and Fermi velocity", "method": {"name": "r²SCAN", "program": "The DFT code and BoltzTraP2 26.3.1", "known_error": "In our tests on 28 metals, its plasma frequencies missed the measured ones by 13% in the median and were mostly too high, most of all in the magnets Fe and FeSn, at 1.7 and 2.6 times the measured."}, "notes": ["BoltzTraP2 interpolated the bands from 572 irreducible k-points. The sums over the Fermi surface are at 300 K, without spin–orbit coupling. The plasma frequency is Drude's, unscreened. All electrons are taken to have one mean free path λ, which isn't calculated. Correlations that make electrons heavier are left out.", "These are the figures of the magnetic order that is given, and can change much with that order.", "The remaining notes are on the crystal's structure and ground state.", "r²SCAN puts the magnetic metals Cr, Fe and Co too low in energy beside many of their compounds, so one that has been made can seem unstable, most of all where that element is among its competing phases.", "r²SCAN can give a metal moments that are too large, or that the real one lacks, and can choose the wrong order."], "values": {"plasma_frequency_eV": 3.41, "rms_fermi_velocity_1e5_m_per_s": 2.95, "resistivity_times_mean_free_path_1e-16_ohm_m2": 15.7, "lowest_plasma_frequency_eV": 2.89, "highest_plasma_frequency_eV": 4.0, "resistivity_times_mean_free_path_along_best_axis_1e-16_ohm_m2": 10.7, "resistivity_times_mean_free_path_along_worst_axis_1e-16_ohm_m2": 20.4, "spin_polarisation_of_current_percent": 40}, "structure": {"cell": {"a": 9.835, "b": 2.883, "c": 5.747}, "sites": [["Fe", "2e", 0.25, 0, 0.1551], ["Fe", "4i", 0.046, 0, 0.7791], ["Co", "2f", 0.25, 0.5, 0.8111], ["Co", "4j", 0.1206, 0.5, 0.4306], ["B", "2e", 0.25, 0, 0.5574], ["B", "4j", 0.0871, 0.5, 0.0581]], "relaxed_in": "r²SCAN", "starting_structure": "a calculated one from the Alexandria database"}, "ground_state": {"method": "r²SCAN", "program": "dft", "energy_above_hull_meV_per_atom": 18, "magnetic_order": "ferromagnetic"}, "notes_on_the_results": {"notes": ["The plasma frequency is 4.00 eV along b, 3.26 along a and 2.89 along c, with a root mean square of 3.41.", "The resistivity times λ is 10.7 × 10⁻¹⁶ Ω m² along b, 20.3 along a and 20.4 along c, with a harmonic mean of 15.7.", "The mean plasma frequency is 2.86 eV for the majority spin and 1.87 eV for the minority spin, which add in squares. In these sums the two spins have 0.08 and 0.38 states per eV and atom, with root-mean-square velocities of 5.82 and 1.78 × 10⁵ m/s. With one relaxation time, the current's spin polarisation is 40%, in favour of the majority spin."]}, "run_times": {"this_property": ["r²SCAN single point with band energies, 8 runs (18 atoms, 560 k-points, spin-polarised): from 31 s (bands at 92 k-points) to 57 s (bands at 160 k-points) on 16 vCPUs, summing to 6.0 min.", "BoltzTraP2, band interpolation and Boltzmann transport, 3 runs (18 atoms): from 7 s (19 bands, 92 irreducible k-points) to 11 s (20 bands, 572 irreducible k-points) on 4 vCPUs (AMD EPYC), summing to 27 s.", "Together these used 99 vCPU-minutes."]}}